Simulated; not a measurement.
{"formula": "Ba2Sb2O7", "space_group": "Imma", "property": "band gap under pressure", "method": {"name": "r²SCAN, from cells of slightly less and more volume with the shape and atoms relaxed, at 0 K", "program": "dft", "known_error": "In our tests of r²SCAN on nine mostly stiff crystals without moments, the gap's dE/d ln V was on average 1.0 eV from the measured one and its dE/dP 7 meV per GPa, though a soft crystal's error per GPa can be many times that."}, "notes": ["The slopes leave out spin–orbit coupling, which can change them.", "The remaining notes are on the crystal's structure and ground state.", "The gap in r²SCAN is typically 20 to 30% too narrow, by our tests."], "values": {"gap_slope_with_pressure_meV_per_GPa": 47.7, "gap_slope_with_log_volume_eV": -6.65, "least_direct_gap_slope_with_log_volume_eV": -7.62, "hydrostatic_bulk_modulus_GPa": 139}, "structure": {"cell": {"a": 7.689, "b": 10.618, "c": 7.989}, "sites": [["Ba", "4a", 0, 0, 0], ["Ba", "4c", 0.25, 0.25, 0.25], ["Sb", "4b", 0, 0, 0.5], ["Sb", "4d", 0.25, 0.25, 0.75], ["O", "4e", 0, 0.25, 0.8453], ["O", "8h", 0, 0.0881, 0.2927], ["O", "16j", 0.1964, 0.1197, 0.5763]], "relaxed_in": "r²SCAN", "starting_structure": "a calculated one from the Materials Project"}, "ground_state": {"method": "r²SCAN", "program": "dft", "energy_above_hull_meV_per_atom": 19, "band_gap_eV": 1.86, "band_gap_with_spin_orbit_eV": 1.87, "magnetic_order": "none"}, "notes_on_the_results": {"notes": ["With 2% less and more volume (steps of 0.02 in ln V), and the shape and atoms relaxed, the pressure changes by +2.92 and −2.65 GPa, which is a bulk modulus of 139 GPa. Each 1% of volume changes a by 0.32%, b by 0.33% and c by 0.35%.", "The r²SCAN gap changes by +134 meV when squeezed and by −132 meV when stretched, so dE/d ln V is −6.65 eV and dE/dP is 47.7 meV per GPa.", "The least direct gap changes by +152 meV when squeezed and by −152 meV when stretched, so its dE/d ln V is −7.62 eV and its dE/dP is 54.7 meV per GPa."]}, "run_times": {"this_property": ["r²SCAN relaxation in a fixed cell, 6 runs (22 atoms, 5×5×5 k-mesh): from 10 s (1 step) to 34 s (4 steps) on 16 vCPUs, summing to 1.9 min.", "r²SCAN single point with band energies, 3 runs (22 atoms, 3×3×3 k-mesh, bands at 20 k-points): 21 to 22 s each on 4 vCPUs (Intel Xeon), summing to 65 s.", "Together these used 35 vCPU-minutes."]}}